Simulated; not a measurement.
{"subject": "A step of wet etching: the Si–N bond of Si(OH)₃–N(CH₃)SiH₃, attacked in water by HF with H₃O⁺, with 3 further water molecules", "context": "The cluster is a free molecule that stands for one site of SiCN, with no lattice to hold it. The etchant is met in acidified HF. Clusters and etchants are crossed systematically, so this needn't be a workable etch, and one step's rate isn't a film's etch rate.", "cluster_smiles": "C[N:2]([SiH3])[Si:1](O)(O)O", "etchant_smiles": "[FH:3].[OH3+]", "numbered_atoms": "1 is the centre, 2 leaves it, and 3 or an atom like it attacks. Protons on N, O, S and halogens are free to move, so the names are of the starting forms.", "total_charge": 1, "method": {"search": "A learned potential (OrbMol-v2), with a correction for the solvent that we fitted to DFT, searched at random for the complexes, intermediates and saddles, with protons passing directly or by way of the other molecules. It kept only paths on which the named etchant breaks the named bond, though a water may bind the centre too, and which leave the cluster's other bonds whole. So an attack by another of the molecules, on another bond or on a capping group may be faster. Most of that search ran on a quicker network that we taught to copy the potential, which then refined the lowest. All structures are closed shells, so no path by way of radicals, or of the solid's own electrons and holes, was searched.", "structures_and_vibrations": "B3LYP-D4 in PySCF, in a C-PCM continuum of water with SMD's radii (but at least 2 Å for metals), then converged the lowest candidates, followed each saddle downhill to both its ends by relaxations in short steps, and gave the vibrations, by differences of its forces. Its basis is def2-SVP on H to F, and def2-TZVP on heavier atoms without the main groups' f functions, with diffuse functions on N, chalcogens and halogens. Every structure, vibration and energy here is from DFT or beyond. ", "energies": "Final energies are single points by PySCF, in the def2-TZVPD basis with density fitting, in SMD's continuum of water at 25 °C, with SMD18's radii for Br and I and at least 2 Å for each metal. Elements past Kr have def2's scalar-relativistic core potentials, and there is no other relativity, no spin–orbit coupling and no counterpoise correction. The second continuum is C-PCM, with 1.2 times the van der Waals radii (1.32 Å for H, and at least 2.4 Å for metals) and no surface tensions. The values in a vacuum are on the same structures. There most ions with two or more negative charges don't bind their last electrons, which only the basis holds in. CCSD(T) is a composite estimate of its basis limit in a vacuum, with ωB97M-V's solvation energy added: Hartree–Fock in quadruple zeta, MP2's correlation extrapolated from triple and quadruple zeta (both by PySCF), and Psi4's DLPNO-CCSD(T) less its local MP2 in triple zeta, with its normal cut-offs, but for a tight one on pairs and looser ones on triples. The bases are jun-cc-pV(n+d)Z for H, B to F and Al to Cl, cc-pwCVnZ for the d block, and aug-cc-pwCVnZ less its highest diffuse shell for the heavier p block, with core potentials from Cu on. The d block's outer cores and the heavier p block's d shells are correlated, and other cores are frozen. On 14 small reactions of ours, the local approximation was 0.014 eV (0.6% of their mean size) from canonical CCSD(T) on average, and at most 0.04 eV (3%), and bound every complex a little too weakly.", "charges_and_bond_orders": "Charges, Wiberg's bond orders (both in intrinsic atomic orbitals) and frontier levels are ωB97M-V's in SMD. Atoms are numbered by their lines in that point's own structure, and angles are in degrees.", "free_energies": "A free energy adds to each method's energy the zero-point and thermal terms of a rigid rotor and harmonic oscillator, with Grimme's free-rotor entropy for soft modes, at 1 mol/L. Each state is the lowest arrangement that was found for it, with no symmetry number or entropy of conformers, so values are for one bond. Changes of conformer and of hydrogen bonds, the moves of protons away from an intermediate's centre or within the reactants' and products' complexes, and a metal's uptake of water are all taken to be fast.", "barriers_and_rates": "The barrier is the largest rise in free energy along the path, from the separate reactants, their complex, or any intermediate that is reached before that rise's top. B3LYP-D4, with estimated thermal terms, judges which minima off the path are so reached. But where such a minimum seemed deep enough to raise the barrier, and its way in lay within about 30 kJ/mol of that top, ωB97M-V at 25 °C settles it for all methods. Every method's barrier is along the path that is lowest by ωB97M-V, which needn't be its own lowest. Rates are Eyring's, with no tunnelling or recrossing. The continuum is that of pure water at 25 °C at every temperature, which is a rough stand-in for a hot or concentrated bath, and its own entropy is counted in the energy. Bringing molecules together costs a gas's entropy here, so a barrier from the separate reactants probably grows too fast with temperature, by roughly 15 kJ/mol in 100 K, and these rates give no reliable activation energy."}, "known_errors": "These calculations missed their check against measurements, in every method. On 31 measured rates of molecules in water, ωB97M-V's barriers are 13 kJ/mol (17%) off on average, which is over a hundredfold in rate. It orders 49 of 53 clearly different pairs of molecules' rates rightly, but its differences are about as far off as the measured ones are large. Against 19 etch rates of Si, Ge and their compounds, each taken as one site's barrier, it's 27 kJ/mol (30%) off, and orders only 16 of 21 clear pairs rightly, so it doesn't predict selectivities. Its 22 activation energies are 30 kJ/mol (51%) too low on average. No molecule tested an oxidation, fluoride's attack on Si, or any bond of Si or Ge but Si–O, and nothing tested HfO₂, ZrO₂, a low-k film or any III–V compound but AlN. For Si–N bonds, ωB97M-V's barriers are 38 kJ/mol (40%) too low on average against six etch rates of silicon nitride, and they wrongly make it faster than silica in dilute HF. In our own tests, three new searches in place of the one, with an earlier and less thorough way of following them up, moved 102 barriers by 4 kJ/mol (6%) on average, 13 of them by over 10, and by at most 26. Converging and vibrating the structures again in a triple-zeta basis on every atom moved 21 smaller cases' barriers by 1.2 kJ/mol (1.4%) on average, and by at most 4. The forces leave out the grid's response. Adding it, on a finer grid, moved 34 structures' free energies by 0.3 kJ/mol on average (0.4% of a typical barrier), and by at most 3.", "separate_reactants": {"about": "The zero of every level is the cluster alone at 1 mol/L, and the etchant together with its waters at 1 mol/L, each in the continuum. That leaves out the coming together of HF and H₃O⁺ from a dilute bath, whose free energy is +21 kJ/mol by ωB97M-V at 1 mol/L, from three waters round each.", "cluster": {"centre": "Si4", "centre's_charge": 1.9, "centre's_neighbours": [{"atoms": "Si4–N2", "group": "N(C)(Si), which leaves", "length_ang": 1.706, "bond_order": 0.76, "charge": -1.04, "hydrogen_bonds_accepted": 0}, {"atoms": "Si4–O5", "group": "OH", "length_ang": 1.644, "bond_order": 0.74, "charge": -0.92, "hydrogen_bonds_accepted": 0, "angle_from_the_leaving_atom": 114}, {"atoms": "Si4–O6", "group": "OH", "length_ang": 1.641, "bond_order": 0.74, "charge": -0.91, "hydrogen_bonds_accepted": 0, "angle_from_the_leaving_atom": 111}, {"atoms": "Si4–O7", "group": "OH", "length_ang": 1.643, "bond_order": 0.74, "charge": -0.92, "hydrogen_bonds_accepted": 0, "angle_from_the_leaving_atom": 108}], "highest_filled_eV": -9.445, "lowest_empty_eV": 0.72}, "etchant_with_its_waters": {"molecules": "HF + H₃O⁺ + 3 H₂O", "highest_filled_eV": -12.274, "imaginary_modes_counted_as_real_per_cm": ["30i"]}}, "mechanism": "associative: the centre takes a new group, and the bond breaks afterwards", "lowest_path_found": [{"point": "the reactants' complex", "molecules": "Si₂CH₁₀NO₃⁺ + HF + 4 H₂O", "free_energy_at_25_C_kJ_per_mol": {"ωB97M-V": 3.3, "PBE0-D3(BJ)": 0.1, "r²SCAN-D4": 3.7, "LC-ωPBE-D3(BJ)": 4.9, "ωB97M-V in C-PCM": -4.3}, "energy_without_thermal_terms_by_ωB97M-V_kJ_per_mol": -70.9, "centre": "Si4", "centre's_charge": 1.93, "centre's_neighbours": [{"atoms": "Si4–N2", "group": "NH(C)(Si), which leaves", "length_ang": 1.842, "bond_order": 0.52, "charge": -0.83, "hydrogen_bonds_accepted": 0}, {"atoms": "Si4–O5", "group": "OH", "length_ang": 1.608, "bond_order": 0.81, "charge": -0.91, "hydrogen_bonds_accepted": 0, "angle_from_the_leaving_atom": 106}, {"atoms": "Si4–O6", "group": "OH", "length_ang": 1.607, "bond_order": 0.83, "charge": -0.92, "hydrogen_bonds_accepted": 0, "angle_from_the_leaving_atom": 107}, {"atoms": "Si4–O7", "group": "OH", "length_ang": 1.619, "bond_order": 0.79, "charge": -0.9, "hydrogen_bonds_accepted": 0, "angle_from_the_leaving_atom": 107}]}, {"point": "saddle 1", "what": "Between the two ends of its descents, Si4–F8 forms and H22 moves from F8 to O12.", "unstable_mode_per_cm": "204i", "that_mode_mostly_changes": ["Si4–F8", "F8–H22", "O12–H22"], "free_energy_at_25_C_kJ_per_mol": {"ωB97M-V": 11.0, "PBE0-D3(BJ)": 20.0, "r²SCAN-D4": 14.3, "LC-ωPBE-D3(BJ)": 16.7, "ωB97M-V in C-PCM": 4.8}, "energy_without_thermal_terms_by_ωB97M-V_kJ_per_mol": -55.3, "centre": "Si4", "centre's_charge": 1.88, "centre's_neighbours": [{"atoms": "Si4–N2", "group": "NH(C)(Si), which leaves", "length_ang": 1.882, "bond_order": 0.49, "charge": -0.8, "hydrogen_bonds_accepted": 0}, {"atoms": "Si4–O5", "group": "OH", "length_ang": 1.634, "bond_order": 0.76, "charge": -0.91, "hydrogen_bonds_accepted": 0, "angle_from_the_leaving_atom": 94}, {"atoms": "Si4–O6", "group": "OH", "length_ang": 1.619, "bond_order": 0.79, "charge": -0.92, "hydrogen_bonds_accepted": 0, "angle_from_the_leaving_atom": 101}, {"atoms": "Si4–O7", "group": "OH", "length_ang": 1.614, "bond_order": 0.8, "charge": -0.92, "hydrogen_bonds_accepted": 0, "angle_from_the_leaving_atom": 96}, {"atoms": "Si4–F8", "group": "F", "length_ang": 2.34, "bond_order": 0.17, "charge": -0.6, "hydrogen_bonds_accepted": 1, "angle_from_the_leaving_atom": 172}], "other_changing_bonds": [{"atoms": "F8–H22", "length_ang": 1.174, "bond_order": 0.38}, {"atoms": "O12–H22", "length_ang": 1.174, "bond_order": 0.45}]}, {"point": "intermediate 1", "what": "an adduct", "molecules": "Si₂CH₁₀NO₃F + H₃O⁺ + 3 H₂O", "free_energy_at_25_C_kJ_per_mol": {"ωB97M-V": -32.5, "PBE0-D3(BJ)": -25.8, "r²SCAN-D4": -28.5, "LC-ωPBE-D3(BJ)": -30.8, "ωB97M-V in C-PCM": -28.3}, "energy_without_thermal_terms_by_ωB97M-V_kJ_per_mol": -119.3, "centre": "Si4", "centre's_charge": 1.9, "centre's_neighbours": [{"atoms": "Si4–N2", "group": "NH(C)(Si), which leaves", "length_ang": 1.981, "bond_order": 0.41, "charge": -0.78, "hydrogen_bonds_accepted": 0}, {"atoms": "Si4–O5", "group": "OH", "length_ang": 1.676, "bond_order": 0.68, "charge": -0.88, "hydrogen_bonds_accepted": 1, "angle_from_the_leaving_atom": 87}, {"atoms": "Si4–O6", "group": "OH", "length_ang": 1.672, "bond_order": 0.69, "charge": -0.88, "hydrogen_bonds_accepted": 1, "angle_from_the_leaving_atom": 89}, {"atoms": "Si4–O7", "group": "OH", "length_ang": 1.663, "bond_order": 0.71, "charge": -0.9, "hydrogen_bonds_accepted": 0, "angle_from_the_leaving_atom": 86}, {"atoms": "Si4–F8", "group": "F", "length_ang": 1.704, "bond_order": 0.52, "charge": -0.64, "hydrogen_bonds_accepted": 0, "angle_from_the_leaving_atom": 178}]}, {"point": "saddle 2", "what": "Between the two ends of its descents, Si4–N2 breaks.", "unstable_mode_per_cm": "65i", "that_mode_mostly_changes": ["N2–Si4"], "free_energy_at_25_C_kJ_per_mol": {"ωB97M-V": -9.9, "PBE0-D3(BJ)": -0.4, "r²SCAN-D4": -7.3, "LC-ωPBE-D3(BJ)": 1.4, "ωB97M-V in C-PCM": 3.5}, "energy_without_thermal_terms_by_ωB97M-V_kJ_per_mol": -89.4, "centre": "Si4", "centre's_charge": 1.98, "centre's_neighbours": [{"atoms": "Si4–N2", "group": "NH(C)(Si), which leaves", "length_ang": 2.76, "bond_order": 0.1, "charge": -0.83, "hydrogen_bonds_accepted": 0}, {"atoms": "Si4–O5", "group": "OH", "length_ang": 1.613, "bond_order": 0.8, "charge": -0.92, "hydrogen_bonds_accepted": 0, "angle_from_the_leaving_atom": 80}, {"atoms": "Si4–O6", "group": "OH", "length_ang": 1.652, "bond_order": 0.69, "charge": -0.86, "hydrogen_bonds_accepted": 1, "angle_from_the_leaving_atom": 77}, {"atoms": "Si4–O7", "group": "OH", "length_ang": 1.631, "bond_order": 0.76, "charge": -0.9, "hydrogen_bonds_accepted": 0, "angle_from_the_leaving_atom": 77}, {"atoms": "Si4–F8", "group": "F", "length_ang": 1.633, "bond_order": 0.6, "charge": -0.6, "hydrogen_bonds_accepted": 0, "angle_from_the_leaving_atom": 177}]}, {"point": "the products' complex", "molecules": "SiH₃O₃F + SiCH₈N⁺ + 4 H₂O", "free_energy_at_25_C_kJ_per_mol": {"ωB97M-V": -82.2, "PBE0-D3(BJ)": -79.8, "r²SCAN-D4": -80.1, "LC-ωPBE-D3(BJ)": -74.8, "ωB97M-V in C-PCM": -95.2}, "energy_without_thermal_terms_by_ωB97M-V_kJ_per_mol": -155.7, "centre": "Si4", "centre's_charge": 2.0, "centre's_neighbours": [{"atoms": "Si4–N2", "group": "NH₂(C)(Si), which leaves", "length_ang": 3.9, "bond_order": 0, "charge": -0.64, "hydrogen_bonds_accepted": 0}, {"atoms": "Si4–O5", "group": "OH", "length_ang": 1.621, "bond_order": 0.78, "charge": -0.93, "hydrogen_bonds_accepted": 0}, {"atoms": "Si4–O6", "group": "OH", "length_ang": 1.618, "bond_order": 0.79, "charge": -0.94, "hydrogen_bonds_accepted": 0}, {"atoms": "Si4–O7", "group": "OH", "length_ang": 1.633, "bond_order": 0.74, "charge": -0.92, "hydrogen_bonds_accepted": 1}, {"atoms": "Si4–F8", "group": "F", "length_ang": 1.609, "bond_order": 0.62, "charge": -0.59, "hydrogen_bonds_accepted": 0}]}], "barrier": {"at_25_C_kJ_per_mol": {"ωB97M-V": 22.6, "PBE0-D3(BJ)": 25.4, "r²SCAN-D4": 21.2, "LC-ωPBE-D3(BJ)": 32.1, "ωB97M-V in C-PCM": 31.9}, "range_over_the_methods_kJ_per_mol": 10.9, "that_range_as_percent_of_ωB97M-V's_barrier": 48, "by_ωB97M-V_it_runs": "from intermediate 1 to saddle 2", "its_parts_by_ωB97M-V_kJ_per_mol": {"energy_in_a_vacuum": 57.6, "the_continuum": -27.7, "zero_point_energy": -6.4, "thermal_enthalpy": 0.1, "minus_T_times_entropy": -0.9}, "the_same_rise_by_the_structures'_B3LYP-D4_kJ_per_mol": 14.8}, "rates": [{"celsius": 25, "barrier_by_ωB97M-V_kJ_per_mol": 22.6, "log10_of_the_rate_per_second_with_1_mol_per_L_of_etchant_with_its_parts_together": {"ωB97M-V": 8.8, "PBE0-D3(BJ)": 8.3, "r²SCAN-D4": 9.1, "LC-ωPBE-D3(BJ)": 7.2, "ωB97M-V in C-PCM": 7.2}}, {"celsius": 80, "barrier_by_ωB97M-V_kJ_per_mol": 22.3, "log10_of_the_rate_per_second_with_1_mol_per_L_of_etchant_with_its_parts_together": {"ωB97M-V": 9.6, "PBE0-D3(BJ)": 8.4, "r²SCAN-D4": 9.3, "LC-ωPBE-D3(BJ)": 8.2, "ωB97M-V in C-PCM": 8.2}}], "net_reaction": {"about": "That bond's reaction with the neutral reagent, between separate molecules in the continuum with no explicit water, each at 1 mol/L but for water, which is pure. Against eight measured equilibria, ωB97M-V's net reactions are 28 kJ/mol (109%) too favourable for the four in which HF replaces a borate's OH, and 6 (47%) off on average for the rest. Against the NBS tables (Wagman et al., J. Phys. Chem. Ref. Data 11, Suppl. 2, 1982), ωB97M-V in SMD hydrates a lone HF 14 kJ/mol (43%) too weakly, and a water 4 kJ/mol (16%) too strongly, which by itself makes the side with HF too high.", "smiles": "CN([SiH3])[Si](O)(O)O + F >> CN[SiH3] + O[Si](O)(O)F", "free_energy_at_25_C_kJ_per_mol": {"ωB97M-V": -78.5, "PBE0-D3(BJ)": -76.1, "r²SCAN-D4": -84.4, "LC-ωPBE-D3(BJ)": -74.0, "CCSD(T)": -78.4, "ωB97M-V in C-PCM": -79.1}, "energy_without_thermal_terms_by_ωB97M-V_kJ_per_mol": -68.4}, "other_saddles_or_held_points": {"about": "These are the structures' own B3LYP-D4 energies, with no thermal terms, above the reactants' complex. None is on the paths above.", "list": [{"between": ["intermediate 1", "an adduct"], "is_a_saddle": true, "energy_kJ_per_mol": -0.2, "changing_bonds_ang": ["O–H 1.13", "O–H 1.29"]}, {"between": ["the products' complex", "an adduct"], "is_a_saddle": true, "energy_kJ_per_mol": 19.8, "changing_bonds_ang": ["N–Si 2.46", "O–H 1.32", "O–H 1.11"]}, {"between": ["the reactants' complex", "an adduct"], "is_a_saddle": true, "energy_kJ_per_mol": 52.0, "changing_bonds_ang": ["Si–F 2.19", "F–H 1.16", "O–H 1.19"]}]}, "starts_in_the_search": 8978, "series": ["Si(OH)₃ bound to N, in which what changes is the group that leaves", "Si(OH)₃–N(CH₃)SiH₃ with each etchant"], "structures_ang": {"the separate cluster": ["C -0.378 1.606 0.671", "N -0.130 0.164 0.416", "Si -0.343 -0.855 1.806", "Si 0.340 -0.279 -1.163", "O -0.777 0.086 -2.314", "O 0.600 -1.896 -1.277", "O 1.667 0.607 -1.555", "H -1.318 1.751 1.228", "H 0.442 2.060 1.254", "H -0.470 2.164 -0.272", "H 0.502 -0.369 2.930", "H 0.029 -2.247 1.472", "H -1.755 -0.811 2.272", "H -1.658 -0.310 -2.240", "H 1.299 -2.305 -0.745", "H 1.951 0.633 -2.481"], "the reactants' complex": ["C 0.206 -2.556 -1.390", "N 0.589 -1.182 -0.892", "Si 2.414 -0.996 -0.736", "Si -0.258 0.159 -1.827", "O 0.532 1.510 -1.457", "O -1.822 0.060 -1.472", "O 0.015 -0.110 -3.400", "F -2.068 2.959 1.488", "O 1.224 0.986 2.643", "O -2.684 0.349 1.019", "O 0.286 2.722 0.919", "O -0.412 -0.999 1.716", "H -0.886 -2.623 -1.470", "H 0.658 -2.730 -2.375", "H 0.565 -3.310 -0.679", "H 2.925 -0.767 -2.100", "H 2.884 -2.274 -0.170", "H 2.652 0.140 0.169", "H 0.438 1.971 -0.579", "H -2.183 0.170 -0.545", "H -0.455 -0.811 -3.875", "H -1.084 2.896 1.259", "H 0.684 0.199 2.381", "H 2.141 0.740 2.448", "H 0.215 -1.124 0.095", "H -3.594 0.085 1.226", "H -2.606 1.298 1.262", "H 0.710 2.101 1.596", "H 0.773 3.561 0.963", "H -1.305 -0.591 1.597", "H -0.554 -1.835 2.186"], "saddle 1": ["C 2.337 -1.003 -2.079", "N 2.593 -0.056 -0.937", "Si 2.953 1.628 -1.582", "Si 1.258 -0.077 0.389", "O 2.248 0.490 1.559", "O 0.932 -1.659 0.482", "O 0.235 0.885 -0.407", "F -0.248 0.163 2.164", "O -4.056 0.818 1.075", "O -1.537 -2.597 -0.176", "O -1.822 2.354 0.373", "O -2.262 -1.005 1.862", "H 2.325 -2.031 -1.699", "H 1.368 -0.766 -2.533", "H 3.130 -0.901 -2.833", "H 2.874 2.577 -0.459", "H 4.321 1.539 -2.132", "H 1.962 1.887 -2.639", "H 1.827 0.610 2.424", "H 0.051 -2.013 0.210", "H -0.542 1.368 -0.006", "H -1.261 -0.411 2.020", "H -4.650 1.156 1.765", "H 3.453 -0.384 -0.474", "H -4.635 0.566 0.337", "H -1.859 -2.360 -1.061", "H -1.677 -3.555 -0.095", "H -1.608 2.910 1.138", "H -2.631 1.861 0.636", "H -2.107 -1.627 1.101", "H -2.972 -0.365 1.575"], "intermediate 1": ["C 0.520 -1.733 -0.806", "N -0.249 -0.447 -0.765", "Si -0.136 0.367 -2.389", "Si -2.108 -0.585 -0.094", "O -2.050 1.077 0.114", "O -1.538 -1.525 1.166", "O -2.461 -1.245 -1.580", "F -3.722 -0.686 0.443", "O 1.772 1.206 1.772", "O 3.331 0.416 -0.147", "O 0.557 -0.806 2.757", "O -0.035 2.754 0.848", "H -0.053 -2.480 -1.367", "H 0.689 -2.092 0.214", "H 1.494 -1.583 -1.293", "H -0.221 -0.689 -3.413", "H 1.204 1.000 -2.419", "H -1.191 1.383 -2.535", "H -2.883 1.472 0.414", "H 4.248 0.709 -0.022", "H -3.392 -1.468 -1.723", "H 1.288 0.375 2.152", "H -0.186 -1.099 2.171", "H 0.253 3.228 0.051", "H 2.381 0.907 1.013", "H 3.067 0.778 -1.008", "H -2.229 -1.847 1.764", "H 1.144 -1.574 2.837", "H 0.239 0.160 -0.095", "H -0.792 2.185 0.559", "H 1.058 1.842 1.382"], "saddle 2": ["C -0.676 0.841 -1.976", "N 0.316 0.561 -0.929", "Si 1.714 1.599 -0.851", "Si 1.061 -2.084 -1.181", "O -0.533 -2.261 -1.009", "O 1.830 -1.600 0.199", "O 1.567 -1.420 -2.583", "F 1.592 -3.621 -1.339", "O 0.111 1.687 2.369", "O 0.386 -0.824 2.270", "O -2.326 1.530 1.071", "O -1.884 -1.167 1.087", "H -0.185 0.848 -2.961", "H -1.443 0.054 -1.992", "H -1.183 1.815 -1.844", "H 1.350 3.039 -0.718", "H 2.477 1.453 -2.114", "H 2.552 1.216 0.306", "H -1.047 -1.815 -0.292", "H 2.609 -2.114 0.471", "H 2.041 -2.009 -3.190", "H -0.780 1.767 1.950", "H -0.539 -1.061 1.913", "H -0.146 0.476 -0.023", "H 0.017 2.042 3.267", "H 1.019 -1.074 1.529", "H 0.362 0.215 2.354", "H -2.346 1.943 0.192", "H -3.112 1.871 1.528", "H -2.617 -1.684 1.456", "H -2.188 -0.225 1.040"], "the products' complex": ["C 1.805 1.112 1.874", "N 0.364 1.402 1.604", "Si -0.502 2.442 2.835", "Si -2.243 -0.819 -0.262", "O -2.707 -2.199 -0.973", "O -2.086 0.375 -1.343", "O -0.929 -0.972 0.694", "F -3.442 -0.455 0.747", "O 0.033 1.990 -1.108", "O 1.074 -2.025 -0.723", "O 1.938 0.299 -1.958", "O -0.680 -3.318 -2.421", "H 2.193 0.478 1.067", "H 1.899 0.589 2.834", "H 2.365 2.055 1.906", "H -1.887 2.557 2.340", "H -0.403 1.720 4.117", "H 0.216 3.729 2.849", "H -0.140 0.496 1.481", "H 0.587 -2.593 -1.367", "H -0.127 -1.388 0.269", "H 1.700 -0.552 -1.520", "H -1.338 1.029 -1.263", "H 0.780 1.442 -1.477", "H 0.052 2.840 -1.573", "H -0.628 -3.037 -3.349", "H -2.048 -2.652 -1.557", "H 2.823 0.515 -1.627", "H 0.281 1.829 0.649", "H 1.727 -2.600 -0.295", "H -0.677 -4.289 -2.451"]}, "run_times": ["search by a learned potential (OrbMol-v2) plus a model of solvation (31 atoms): 599 s on 32 vCPUs (AMD EPYC).", "convergence of saddles, with the descents to their ends, by B3LYP-D4 in C-PCM water, in PySCF, 5 runs (31 atoms): 736 to 1,229 s each on 8 vCPUs (AMD EPYC, Intel Xeon).", "relaxation of the lowest candidates by B3LYP-D4 in C-PCM water, in PySCF, 3 runs (31 atoms): 496 to 647 s each on 8 vCPUs (AMD EPYC, Intel Xeon).", "vibrations by B3LYP-D4 in C-PCM water, in PySCF, 5 runs (31 atoms): 547 to 721 s each on 32 vCPUs (AMD EPYC, Intel Xeon).", "def2-TZVPD single points in PySCF, in four functionals in SMD water, and in ωB97M-V also in C-PCM and a vacuum, 9 runs (31 atoms): 495 to 762 s each on 8 vCPUs (AMD EPYC, Intel Xeon).", "search by a learned potential (OrbMol-v2) plus a model of solvation, 2 runs (15 to 16 atoms): 222 to 392 s each on 16 vCPUs (AMD EPYC).", "relaxation of the lowest candidates by B3LYP-D4 in C-PCM water, in PySCF, 5 runs (2 to 16 atoms): 12 to 235 s each on 4 vCPUs (AMD EPYC, Intel Xeon).", "vibrations by B3LYP-D4 in C-PCM water, in PySCF (16 atoms): 153 s on 16 vCPUs (AMD EPYC).", "vibrations by B3LYP-D4 in C-PCM water, in PySCF, 4 runs (2 to 15 atoms): 7 to 311 s each on 4 vCPUs (AMD EPYC).", "search by a learned potential (OrbMol-v2) plus a model of solvation, 3 runs (2 to 10 atoms): 11 to 142 s each on 4 vCPUs (AMD EPYC).", "def2-TZVPD single points in PySCF, in four functionals in SMD water, and in ωB97M-V also in C-PCM and a vacuum, 5 runs (2 to 16 atoms): 11 to 254 s each on 4 vCPUs (AMD EPYC, Intel Xeon)."]}